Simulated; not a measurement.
{"formula": "NiIr2Zn", "space_group": "Cm", "property": "Mössbauer parameters", "of": {"nucleus": "193Ir"}, "method": {"name": "r²SCAN", "program": "dft", "known_error": "These runs use's own PAW data, which differ from the ground state's."}, "notes": ["Spin–orbit coupling is left out, which can move the gradients at and beside Ir. In our tests it moved some heavy elements' by next to nothing, and Bi's in Bi₂Se₃ by over half."], "structure": {"cell": {"a": 8.796, "b": 2.724, "c": 4.471, "beta": 100.41}, "sites": [["Ni", "2a", 0, 0, 0], ["Ir", "2a", 0.2534, 0, 0.7219], ["Ir", "2a", 0.5068, 0, 0.5096], ["Zn", "2a", 0.7511, 0, 0.2146]], "relaxed_in": "r²SCAN", "starting_structure": "a calculated one from the Alexandria database"}, "values": {"sites": {"Ir1": {"isomer_shift_mm_per_s": 0.21, "quadrupole_splitting_mm_per_s": 2.4, "Vzz_1e21_V_per_m2": 15.2, "asymmetry": 0.4, "Vzz_axis": "at 41° to its shortest bond (to Ir)"}, "Ir2": {"isomer_shift_mm_per_s": 0.45, "quadrupole_splitting_mm_per_s": 0.52, "Vzz_1e21_V_per_m2": 3.16, "asymmetry": 0.69, "Vzz_axis": "along its bonds to Ir and Zn"}}, "mean_isomer_shift_mm_per_s": 0.33}, "ground_state": {"method": "r²SCAN", "program": "dft", "energy_above_hull_meV_per_atom": 44, "magnetic_order": "none"}, "notes_on_the_results": {"notes": ["The parameters are for atoms at rest. Velocities are for the γ ray of 73 keV. The splitting has the sign of eQVzz, for the ground level's tabulated quadrupole moment Q of +751 mb (Stone, IAEA, INDC(NDS)-0833, 2021). A site's number counts its element's sites in the structure's order.", "By Löwdin's projections in the DFT code, Ir1's d orbitals hold 8.12 electrons, and dxy + dx²−y² − (dxz + dyz)/2 − dz² is +0.34, with z along the axis of Vzz; Ir2's d orbitals hold 8.03 electrons, and dxy + dx²−y² − (dxz + dyz)/2 − dz² is +0.08, with z along the axis of Vzz. These counts move charge from anions to cations, so they compare only between sites with like neighbours, and to about 0.03 electron. A positive imbalance makes Vzz more positive, but uneven p orbitals, which aren't counted, often outweigh it.", "The isomer shift is against Ir metal, from the density at the nucleus by a straight line that is fitted to the measured shifts of 7 sites. So few sites make the known error itself unsure, and five of them are complex ions, which we calculated in salts of our own choice."]}, "run_times": {"this_property": ["r²SCAN single point with electric field gradients (4 atoms, 20,000 k-points): 2.3 min on 16 vCPUs (Intel Xeon).", "r²SCAN single point with electric field gradients on a coarser k-mesh as a check (4 atoms, 7,776 k-points): 4.2 min on 4 vCPUs (Intel Xeon).", "r²SCAN single point (4 atoms, 4,320 k-points): 16 s on 16 vCPUs (AMD EPYC).", "Together these used 58 vCPU-minutes."]}}